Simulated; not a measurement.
{"layers_of": "NH2", "formula": "H2N", "series": "Only the coverage changes.", "face": "Ir(111)", "about": "Part of a network of reactions for the thermal atomic layer deposition of Ir on itself. The slab was cut from the crystal at rev-vdW-DF2's lattice (a = 3.859 Å), and is 11.1 Å thick, with its lowest 67% of atoms held. In rev-vdW-DF2's tests of this slab with Cl, CO and an adatom, a finer k-mesh than the energies' moved an energy of adsorption by up to 0.02 eV (1.0%), a wider cell (where the site was the same) by 0.05 eV (2.3%), and more held layers by 0.06 eV (2.9%), where the percentages are of those energies' mean size.", "method": "Plane-wave PAW DFT in our DFT code. rev-vdW-DF2 made the structures and vibrations, from starts that learned potentials proposed, and r²SCAN+rVV10, optB88-vdW and RPBE are single points on those structures. optB88-vdW is close kin to rev-vdW-DF2, so their agreement shows little. RPBE has no dispersion, so it binds large fragments too weakly, to the slab and to each other. A star marks what is adsorbed. Energies are electronic, with no zero-point energy unless they say so. PET-MAD ran with D3 dispersion. The slab is Ir96, with its lowest 64 atoms held, in a cell of 1.03 nm² by 27.5 Å, with a dipole correction. Its k-mesh is 2×2 shifted for structures and 3×3 shifted for energies, which are extrapolated from a Gaussian smearing of 0.2 eV. Each energy had a search for lower electronic states. rev-vdW-DF2's also tested for a magnet, and the other methods have spin only where it found one. Each layer is the lowest that was found with every copy whole and touching the slab, and with no atom of the slab over about 1.8 Å from its site. It has to repeat with the cell, so an order that doesn't fit is missed. Copies may not come within bonding distance, of about 1.25 single bonds, except by metal, Si or B atoms, or as bare P. Nothing here tests a layer against breaking up, or against a compound of the film.", "known_errors": ["Against 9 binding energies of H, O and small molecules on Ru, Rh and Ir, derived from measurements, the mean absolute error was 0.33 eV (29% of the mean size) in rev-vdW-DF2, 0.49 (43%) in r²SCAN+rVV10, 0.33 (29%) in optB88-vdW and 0.29 (25%) in RPBE. In rev-vdW-DF2, all of them were too strong. RPBE's error is mostly that of NH₃ and two alkanes, which it binds too weakly or not at all. In rev-vdW-DF2, 7 differences between them of over 0.2 eV (0.61 on average) were 25% off, and 100% had the right sign. So rev-vdW-DF2 missed our pass mark (0.2 eV and 25%, with differences under 50% off and 85% right in sign). Trends between faces are barely tested. No measured case had a halogen, a precursor or a large ligand, or was on Mo or a compound.", "Against the 7 densest layers seen in vacuum on Ru and Rh, the mean absolute error was 0.10 of a layer (17% of the mean size) in rev-vdW-DF2, 0.14 (23%) in r²SCAN+rVV10, 0.10 (17%) in optB88-vdW and 0.08 (14%) in RPBE. Ours end where one more molecule binds by under 30 kT, partly at assumed temperatures, and Cl's and Br's were 56% and 31% too dense in rev-vdW-DF2, though slow sticking may limit the measured ones. Against 2 measured falls of binding with coverage on Ru, the mean absolute error was 0.18 eV (41% of the mean size) in rev-vdW-DF2, 0.15 (34%) in r²SCAN+rVV10, 0.18 (40%) in optB88-vdW and 0.07 (16%) in RPBE. So rev-vdW-DF2 met our pass mark (20% in the layers, and 0.2 eV and 50% in the falls). No measured case was of a large ligand, or on Mo or a compound.", "For 42 random fragments and faces, a search twice as long from another seed differed by 0.010 eV a copy on average over 216 counts (4% of their mean change with coverage), and 0.24 at worst, where no atom of the slab had moved by over 0.8 Å. Where one had, it was 0.037 eV a copy on average over 69 counts (11% of their mean change with coverage), and 0.23 at worst.", "In 54 random cases with no spin in the narrower cells, VASP's r²SCAN+rVV10 gave the changes in a copy's mean energy with coverage within 0.011 eV of this program's on average (2.4% of their mean size), and 0.05 eV at worst."], "search": "At each count the learned potential PET-MAD began 64 to 112 relaxations, of ordered and random arrangements and of changes to the lowest. Another learned potential also ranked the lowest, with short anneals. DFT relaxed up to 4 of each count, and a lower one may exist.", "reaction": "NH3(g) → NH2* + 0.5 H2(g)", "how_to_read": "A further copy's energy is the mean for those added since the row before. Structures have z from the clean slab's highest atom. Distances between copies leave out H. Only the last listed copy vibrates, with everything else still, and it needn't be a typical one.", "clean_face_in_rev-vdW-DF2": {"sides_Å": [[10.91, 0.0], [-5.46, 9.45]], "repeats_of_its_smallest_cell": 16, "work_function_eV": 5.75, "highest_atoms_Å": "Ir 0.00 0.00 -2.18; Ir -1.36 2.36 -2.18; Ir -2.72 4.72 -2.18; Ir -4.09 7.09 -2.18; Ir 2.73 0.00 -2.18; Ir 1.37 2.36 -2.18; Ir 0.00 4.72 -2.18; Ir -1.36 7.09 -2.18; Ir 5.46 0.00 -2.18; Ir 4.10 2.36 -2.18; Ir 2.73 4.72 -2.18; Ir 1.37 7.09 -2.18; Ir 8.19 0.00 -2.18; Ir 6.83 2.36 -2.18; Ir 5.46 4.72 -2.18; Ir 4.10 7.09 -2.18; Ir 0.01 1.57 0.00; Ir -1.35 3.93 0.00; Ir -2.72 6.29 0.00; Ir -4.08 8.66 0.00; Ir 2.74 1.57 0.00; Ir 1.38 3.93 0.00; Ir 0.01 6.29 0.00; Ir -1.35 8.66 0.00; Ir 5.47 1.57 0.00; Ir 4.11 3.93 0.00; Ir 2.74 6.29 0.00; Ir 1.38 8.66 0.00; Ir 8.20 1.57 0.00; Ir 6.83 3.93 0.00; Ir 5.47 6.29 0.00; Ir 4.11 8.66 0.00"}, "layers": [{"copies": 1, "per_nm²": 1.0, "each_further_copy_eV": {"rev-vdW-DF2": -0.5, "r²SCAN+rVV10": -0.61, "optB88-vdW": -0.47, "RPBE": 0.08, "range": "0.69 eV, 166% of their mean size (0.14 eV without RPBE)", "signs": "differ, but only by RPBE's"}, "in_rev-vdW-DF2": {"copies_by_their_bonds": {"N to 2 Ir": 1}, "bonds_to_the_slab_Å": {"N–Ir": "2.09 to 2.10"}, "mean_bader_charge_e": -0.2, "work_function_eV": 5.16, "largest_move_of_a_slab_atom_Å": 0.1, "the_last_copy's_wavenumbers_cm-1": "220 333 503 717 757 805 1491 3326 3424", "structure_Å": "N 0.02 8.63 1.70; H 0.02 7.79 2.28; H 0.01 9.47 2.29"}}, {"copies": 4, "per_nm²": 3.9, "each_further_copy_eV": {"rev-vdW-DF2": -0.32, "r²SCAN+rVV10": -0.42, "optB88-vdW": -0.3, "RPBE": 0.26, "range": "0.68 eV, 209% of their mean size (0.12 eV without RPBE)", "signs": "differ, but only by RPBE's"}, "mean_of_all_copies_eV": {"rev-vdW-DF2": -0.37, "r²SCAN+rVV10": -0.46, "optB88-vdW": -0.34, "RPBE": 0.21}, "in_rev-vdW-DF2": {"copies_by_their_bonds": {"N to 2 Ir": 4}, "bonds_to_the_slab_Å": {"N–Ir": "2.10"}, "to_the_nearest_other_copy_Å": "4.72 to 4.73", "mean_bader_charge_e": -0.24, "work_function_eV": 3.71, "largest_move_of_a_slab_atom_Å": 0.09, "the_last_copy's_wavenumbers_cm-1": "223 327 490 705 753 770 1469 3314 3423", "structure_Å": "N 0.00 8.63 1.70; H 0.00 7.78 2.27; H 0.00 9.47 2.29; N 6.83 6.26 1.70; H 6.82 5.41 2.27; H 6.82 7.10 2.29; N 2.73 3.90 1.70; H 2.73 3.05 2.27; H 2.73 4.74 2.29; N 9.56 1.54 1.70; H 9.55 0.69 2.27; H 9.55 2.38 2.29"}}, {"copies": 6, "per_nm²": 5.8, "each_further_copy_eV": {"rev-vdW-DF2": -0.07, "r²SCAN+rVV10": -0.18, "optB88-vdW": -0.06, "RPBE": 0.54, "range": "0.72 eV, 339% of their mean size (0.12 eV without RPBE)", "signs": "differ, but only by RPBE's"}, "mean_of_all_copies_eV": {"rev-vdW-DF2": -0.27, "r²SCAN+rVV10": -0.37, "optB88-vdW": -0.25, "RPBE": 0.32}, "in_rev-vdW-DF2": {"copies_by_their_bonds": {"N to 2 Ir": 6}, "bonds_to_the_slab_Å": {"N–Ir": "2.11 to 2.13"}, "to_the_nearest_other_copy_Å": "3.58 to 3.63", "mean_bader_charge_e": -0.29, "work_function_eV": 3.11, "largest_move_of_a_slab_atom_Å": 0.11, "the_last_copy's_wavenumbers_cm-1": "225 309 469 687 735 763 1451 3297 3412", "structure_Å": "N 4.10 6.29 1.71; H 4.08 5.45 2.30; H 4.07 7.15 2.28; N -3.39 7.48 1.71; H -2.65 7.92 2.27; H -4.11 7.06 2.31; N -0.68 5.12 1.71; H -1.43 5.52 2.29; H 0.05 4.71 2.30; N 1.39 1.55 1.72; H 1.37 0.71 2.30; H 1.39 2.39 2.30; N 0.01 8.63 1.71; H 0.06 7.78 2.28; H 0.02 9.47 2.31; N 6.14 2.73 1.70; H 5.40 3.12 2.29; H 6.89 2.32 2.27"}}, {"copies": 8, "per_nm²": 7.8, "each_further_copy_eV": {"rev-vdW-DF2": 0.02, "r²SCAN+rVV10": -0.11, "optB88-vdW": 0.05, "RPBE": 0.67, "range": "0.78 eV, 367% of their mean size (0.16 eV without RPBE)", "signs": "differ"}, "mean_of_all_copies_eV": {"rev-vdW-DF2": -0.2, "r²SCAN+rVV10": -0.31, "optB88-vdW": -0.17, "RPBE": 0.41}, "in_rev-vdW-DF2": {"copies_by_their_bonds": {"N to 2 Ir": 8}, "bonds_to_the_slab_Å": {"N–Ir": "2.13 to 2.14"}, "to_the_nearest_other_copy_Å": "3.58", "mean_bader_charge_e": -0.31, "work_function_eV": 2.62, "largest_move_of_a_slab_atom_Å": 0.09, "the_last_copy's_wavenumbers_cm-1": "251 282 450 682 723 777 1439 3301 3411", "structure_Å": "N 6.82 1.54 1.72; H 6.82 0.69 2.28; H 6.81 2.38 2.30; N -2.73 8.63 1.72; H -2.73 7.78 2.28; H -2.74 9.47 2.30; N 7.48 5.12 1.71; H 6.74 5.55 2.28; H 8.21 4.69 2.30; N 0.66 7.49 1.71; H -0.08 7.91 2.28; H 1.39 7.06 2.30; N 10.21 0.40 1.71; H 9.47 0.82 2.28; H 10.94 -0.03 2.30; N 3.39 2.76 1.71; H 2.65 3.19 2.28; H 4.12 2.33 2.30; N 4.09 6.27 1.72; H 4.10 5.41 2.28; H 4.08 7.11 2.30; N 0.00 3.90 1.72; H 0.00 3.05 2.28; H -0.01 4.75 2.30"}}, {"copies": 10, "per_nm²": 9.7, "each_further_copy_eV": {"rev-vdW-DF2": 0.29, "r²SCAN+rVV10": 0.25, "optB88-vdW": 0.23, "RPBE": 0.88, "range": "0.65 eV, 158% of their mean size (0.06 eV without RPBE)", "signs": "agree"}, "mean_of_all_copies_eV": {"rev-vdW-DF2": -0.1, "r²SCAN+rVV10": -0.19, "optB88-vdW": -0.09, "RPBE": 0.5}, "in_rev-vdW-DF2": {"copies_by_their_bonds": {"N to 2 Ir": 7, "N to 1 Ir": 3}, "bonds_to_the_slab_Å": {"N–Ir": "2.07 to 2.19"}, "to_the_nearest_other_copy_Å": "2.58 to 3.06", "mean_bader_charge_e": -0.3, "work_function_eV": 3.12, "largest_move_of_a_slab_atom_Å": 0.33, "the_last_copy_is_bonded": "N to 1 Ir", "the_last_copy's_wavenumbers_cm-1": "207 351 447 470 791 852 1504 3307 3397", "structure_Å": "N -1.90 7.63 1.78; H -2.66 8.00 2.36; H -1.13 7.28 2.35; N 4.86 2.81 1.69; H 5.60 3.24 2.25; H 4.07 2.35 2.23; N 7.41 5.02 1.77; H 6.67 5.49 2.30; H 8.09 4.60 2.40; N 2.62 1.48 2.15; H 1.76 1.93 2.49; H 2.62 0.52 2.51; N 8.17 1.83 2.12; H 8.59 2.73 2.38; H 7.21 1.85 2.47; N 10.32 0.32 1.66; H 9.56 0.76 2.23; H 11.07 -0.11 2.21; N 1.29 6.26 1.73; H 1.41 5.44 2.33; H 1.28 7.22 2.24; N 4.27 6.28 1.77; H 4.24 7.12 2.36; H 4.25 5.42 2.34; N -0.07 3.75 1.70; H -0.14 4.56 2.33; H -0.13 2.88 2.23; N 1.23 8.81 2.14; H 2.04 9.33 2.51; H 0.40 9.34 2.41"}}, {"copies": 12, "per_nm²": 11.6, "each_further_copy_eV": {"rev-vdW-DF2": 0.12, "r²SCAN+rVV10": 0.07, "optB88-vdW": 0.12, "RPBE": 0.87, "range": "0.80 eV, 271% of their mean size (0.05 eV without RPBE)", "signs": "agree"}, "mean_of_all_copies_eV": {"rev-vdW-DF2": -0.06, "r²SCAN+rVV10": -0.15, "optB88-vdW": -0.06, "RPBE": 0.57}, "in_rev-vdW-DF2": {"copies_by_their_bonds": {"N to 1 Ir": 7, "N to 2 Ir": 5}, "bonds_to_the_slab_Å": {"N–Ir": "2.05 to 2.13"}, "to_the_nearest_other_copy_Å": "2.69 to 2.73", "mean_bader_charge_e": -0.29, "work_function_eV": 3.94, "largest_move_of_a_slab_atom_Å": 0.28, "the_last_copy_is_bonded": "N to 1 Ir", "the_last_copy's_wavenumbers_cm-1": "293 332 468 558 813 909 1504 3202 3369", "structure_Å": "N 5.52 6.00 2.10; H 5.02 5.17 2.43; H 6.50 5.93 2.42; N 2.62 10.73 2.10; H 1.64 10.61 2.40; H 3.09 9.87 2.40; N 2.54 3.96 1.71; H 2.53 4.86 2.23; H 2.59 3.11 2.29; N 2.75 1.23 2.10; H 1.77 1.20 2.43; H 3.16 0.32 2.34; N -0.01 8.70 1.67; H -0.06 7.81 2.22; H -0.04 9.54 2.24; N 5.47 8.66 1.66; H 5.43 7.77 2.21; H 5.52 9.54 2.20; N 8.20 3.94 1.65; H 8.16 4.83 2.19; H 8.23 3.06 2.20; N 5.04 2.64 1.70; H 5.80 3.07 2.24; H 4.28 2.20 2.27; N -0.03 1.88 2.10; H -1.00 1.93 2.43; H 0.39 2.78 2.36; N -2.70 6.64 2.08; H -3.15 7.52 2.34; H -1.72 6.69 2.41; N 2.76 6.63 2.10; H 2.31 7.51 2.35; H 3.74 6.69 2.43; N 0.03 6.02 2.08; H 1.00 5.97 2.43; H -0.43 5.15 2.37"}}, {"copies": 13, "per_nm²": 12.6, "each_further_copy_eV": {"rev-vdW-DF2": 2.02, "r²SCAN+rVV10": 1.94, "optB88-vdW": 2.07, "RPBE": 2.85, "range": "0.91 eV, 41% of their mean size (0.13 eV without RPBE)", "signs": "agree"}, "mean_of_all_copies_eV": {"rev-vdW-DF2": 0.1, "r²SCAN+rVV10": 0.01, "optB88-vdW": 0.11, "RPBE": 0.74}, "in_rev-vdW-DF2": {"copies_by_their_bonds": {"N to 1 Ir": 8, "N to 2 Ir": 5}, "bonds_to_the_slab_Å": {"N–Ir": "2.01 to 2.18"}, "to_the_nearest_other_copy_Å": "2.52 to 2.84", "mean_bader_charge_e": -0.29, "work_function_eV": 3.73, "largest_move_of_a_slab_atom_Å": 0.27, "the_last_copy_is_bonded": "N to 2 Ir", "the_last_copy's_wavenumbers_cm-1": "403 434 505 833 948 1031 1491 2837 3352", "structure_Å": "N 1.02 4.11 2.04; H 0.47 4.92 2.36; H 0.51 3.21 2.32; N 4.70 0.33 1.61; H 5.48 -0.25 2.12; H 3.92 0.62 2.20; N 2.96 6.06 2.09; H 2.33 5.33 2.46; H 3.92 5.81 2.38; N -3.86 8.85 2.14; H -3.34 9.70 2.37; H -3.28 8.08 2.50; N -0.07 1.73 2.09; H -1.02 1.80 2.46; H 0.42 0.97 2.56; N 5.84 6.28 2.12; H 5.54 7.17 2.53; H 6.85 6.26 2.29; N 8.00 1.45 2.07; H 8.58 0.62 2.36; H 7.04 1.27 2.37; N 1.25 8.33 2.08; H 2.11 8.66 2.53; H 1.21 7.34 2.32; N -1.28 6.47 1.68; H -1.20 5.68 2.33; H -1.18 7.35 2.20; N 8.35 3.96 1.66; H 8.29 3.02 2.18; H 8.25 4.78 2.26; N 4.10 8.64 2.09; H 3.69 7.76 2.44; H 5.06 8.80 2.45; N 5.58 3.79 1.73; H 5.64 2.93 2.29; H 5.59 4.70 2.29; N 3.16 2.69 1.67; H 2.43 3.24 2.17; H 3.86 2.31 2.32"}}, {"copies": 14, "per_nm²": 13.6, "each_further_copy_eV": {"rev-vdW-DF2": 1.62, "r²SCAN+rVV10": 1.56, "optB88-vdW": 1.69, "RPBE": 2.5, "range": "0.94 eV, 51% of their mean size (0.13 eV without RPBE)", "signs": "agree"}, "mean_of_all_copies_eV": {"rev-vdW-DF2": 0.21, "r²SCAN+rVV10": 0.12, "optB88-vdW": 0.22, "RPBE": 0.87}, "in_rev-vdW-DF2": {"copies_by_their_bonds": {"N to 1 Ir": 9, "N to 2 Ir": 5}, "bonds_to_the_slab_Å": {"N–Ir": "2.01 to 2.11"}, "to_the_nearest_other_copy_Å": "2.45 to 2.73", "mean_bader_charge_e": -0.28, "work_function_eV": 3.68, "largest_move_of_a_slab_atom_Å": 0.27, "the_last_copy_is_bonded": "N to 2 Ir", "the_last_copy's_wavenumbers_cm-1": "397 469 515 804 949 1139 1402 2516 3376", "structure_Å": "N 5.33 1.59 2.04; H 5.87 2.37 2.44; H 4.31 1.54 2.34; N -2.45 6.02 2.10; H -2.26 6.92 2.55; H -1.64 5.42 2.32; N -3.86 8.57 2.05; H -2.86 8.53 2.35; H -4.41 7.79 2.45; N 2.69 1.56 2.07; H 2.11 0.81 2.47; H 2.47 2.46 2.49; N 3.52 7.50 1.73; H 4.40 7.11 2.23; H 2.81 7.85 2.38; N 10.41 0.50 1.68; H 9.70 0.84 2.33; H 11.25 0.07 2.17; N 3.90 4.16 2.12; H 4.11 3.27 2.58; H 2.95 4.41 2.41; N 0.93 3.80 2.11; H 0.86 2.82 2.40; H -0.02 4.16 2.26; N 5.60 6.26 2.06; H 6.56 6.11 2.39; H 4.98 5.46 2.36; N 9.01 2.86 1.64; H 8.18 3.15 2.22; H 9.80 2.51 2.18; N 6.77 3.89 2.06; H 7.36 4.70 2.36; H 5.83 4.07 2.43; N -1.11 8.49 2.07; H -0.62 9.31 2.46; H -0.59 7.65 2.34; N 1.16 6.34 1.68; H 1.22 5.50 2.29; H 1.13 7.22 2.20; N 7.45 0.32 1.65; H 8.18 0.00 2.29; H 6.59 0.72 2.15"}}, {"copies": 16, "per_nm²": 15.5, "each_further_copy_eV": {"rev-vdW-DF2": 0.4, "r²SCAN+rVV10": 0.44, "optB88-vdW": 0.45, "RPBE": 1.25, "range": "0.85 eV, 134% of their mean size (0.05 eV without RPBE)", "signs": "agree"}, "mean_of_all_copies_eV": {"rev-vdW-DF2": 0.23, "r²SCAN+rVV10": 0.16, "optB88-vdW": 0.25, "RPBE": 0.92}, "in_rev-vdW-DF2": {"copies_by_their_bonds": {"N to 1 Ir": 16}, "bonds_to_the_slab_Å": {"N–Ir": "1.99"}, "to_the_nearest_other_copy_Å": "2.65 to 2.66", "mean_bader_charge_e": -0.25, "work_function_eV": 4.08, "largest_move_of_a_slab_atom_Å": 0.04, "the_last_copy's_wavenumbers_cm-1": "398 424 528 757 884 1056 1487 2681 3313", "structure_Å": "N 5.55 6.24 2.02; H 6.56 6.32 2.29; H 5.00 6.98 2.47; N 4.18 8.61 2.02; H 5.20 8.68 2.29; H 3.63 9.34 2.47; N 8.27 1.52 2.02; H 9.29 1.60 2.29; H 7.72 2.25 2.47; N 6.91 3.88 2.02; H 7.93 3.96 2.29; H 6.36 4.62 2.47; N 2.74 6.38 2.02; H 3.32 7.22 2.29; H 3.10 5.53 2.47; N 1.38 8.74 2.02; H 1.95 9.58 2.29; H 1.73 7.89 2.47; N 5.47 1.65 2.02; H 6.05 2.49 2.29; H 5.83 0.80 2.47; N 4.11 4.01 2.02; H 4.68 4.85 2.29; H 4.46 3.16 2.47; N -1.28 8.60 2.02; H -0.26 8.68 2.29; H -1.83 9.34 2.47; N 2.82 1.52 2.02; H 3.83 1.60 2.29; H 2.27 2.25 2.47; N 1.45 3.88 2.02; H 2.47 3.96 2.29; H 0.90 4.62 2.47; N 0.09 6.24 2.02; H 1.11 6.32 2.29; H -0.46 6.98 2.47; N 0.01 1.65 2.02; H 0.59 2.49 2.29; H 0.37 0.80 2.47; N -1.35 4.01 2.02; H -0.77 4.85 2.29; H -0.99 3.16 2.47; N -2.72 6.37 2.02; H -2.14 7.22 2.29; H -2.36 5.53 2.47; N -4.08 8.74 2.02; H -3.50 9.58 2.29; H -3.72 7.89 2.47"}}], "denser_layers": "With 17 copies PET-MAD's relaxations left no such layer: two copies came within bonding distance (32 starts). DFT didn't try that count. So the last row is where the search ended, and a real layer may saturate before or after it.", "unevenness": "In rev-vdW-DF2 these counts lie above patches of a thinner and a denser layer: 13 (0.91 eV a cell), 14 (1.42 eV a cell). Either the copies gather into islands, or the cell or the search missed a lower arrangement.", "whether_the_methods_agree_on_further_copies": {"margin_eV": 0.05, "on_each_member's_sign": {"agree": 5, "disagree": 4}, "on_each_pair's_order": {"agree": 35, "disagree": 0, "too_close_to_tell": 1}}, "run_times": ["a search for a fragment's layers with the learned potential PET-MAD (156 atoms): 3,332 s on 16 vCPUs (AMD EPYC).", "anneals by molecular dynamics, and relaxations with a learned potential, and not DFT, 9 runs (99 to 144 atoms): 101 to 135 s each on one shared H100.", "relaxations with a learned potential, and not DFT, 9 runs (99 to 144 atoms): 1 to 2 s each on one shared H100.", "rev-vdW-DF2 relaxation of a slab in our DFT code, 33 runs (96 to 144 atoms): 46 to 205 s each on 16 vCPUs (AMD EPYC, Intel Xeon).", "rev-vdW-DF2 single point on a slab in our DFT code, with a search for lower electronic states, 11 runs (96 to 144 atoms): 30 to 704 s each on 16 vCPUs (AMD EPYC, Intel Xeon).", "r²SCAN+rVV10 single point on a slab in our DFT code, with a search for lower electronic states, 10 runs (96 to 144 atoms): 198 to 401 s each on 16 vCPUs (AMD EPYC).", "optB88-vdW single point on a slab in our DFT code, with a search for lower electronic states, 10 runs (96 to 144 atoms): 52 to 98 s each on 16 vCPUs (AMD EPYC).", "RPBE single point on a slab in our DFT code, with a search for lower electronic states, 10 runs (96 to 144 atoms): 39 to 77 s each on 16 vCPUs (AMD EPYC).", "rev-vdW-DF2 force constants of an adsorbate by finite differences in our DFT code, 9 runs (99 to 144 atoms): 362 to 481 s each on 16 vCPUs (AMD EPYC)."]}